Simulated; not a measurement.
{"material": "amorphous SiO₂/largely crystalline HfO₂ with an oxide layer of 50% Lu and 50% Tl", "family": "dipole layers between amorphous silica and largely crystalline hafnia", "design": {"dopant": "Tl", "codopant": "Lu", "share": 50}, "added_cations_1e14_per_cm2": {"Lu": 3.63, "Tl": 3.63}, "method": "Learned potentials made this structure. NEP89 quenched the two films, and PET-MAD relaxed them, and then, with every mass set to 25 u, melted the middle of the stack at 5000 K, held it at 3200 K for 4.5 ps, cooled it to 1400 K in 9 ps and then to 100 K, and relaxed it. r²SCAN at 500 eV (PAW, Γ point, dipole correction) then relaxed it for up to 12 steps, towards 0.12 eV/Å. Atoms tagged 0 stayed where the potentials put them, and those tagged 2 moved as one body. The undoped stacks' and crystalline oxides' values were calculated beforehand in the DFT code, with the same PAW files. A threshold shift is the vacuum step of a blank, which is the same stack with a layer of HfO₂, less this stack's.", "check_against_measurements": "This method missed its check: for six elements, differences between mean shifts were 0.32 V off, where 0.25 was allowed and predicting no change gives 0.44. That supports a large change's direction, and not its size. The other quantities are unchecked. No measured shift was compared for Lu. No measured shift was compared for Tl.", "limits": "There is no silicon channel, gate metal or fixed charge, and the layer was put at the interface by hand. The potentials have no explicit long-range electrostatics. PET-MAD's energies favour large dipoles more than r²SCAN's do, so it probably exaggerates differences between layers. The slab's free faces can set its gap. The melt's height is fixed by an assumed volume for each oxide, which the added thickness mostly repeats.", "note": "This is one small glass. Its step scatters from glass to glass by 0.6 to 1.2 V, depending on the layer, so only the mean of many is a prediction. A state's shares are as the DFT code divides it among the atoms, and another division would give other shares.", "zero_of_the_shifts": "The blank only adds HfO₂ to HfO₂, which should shift nothing, yet its vacuum step lies 0.26 ± 0.05 V from that of the stack with no layer, for an unknown cause. So the zero of these shifts is unsure by about that much, and those from the blank were mostly more negative than the measured ones.", "threshold_shift_of_all_cells_V": {"mean": -0.734, "standard_error": 0.084, "cells": 125, "mean_from_the_stack_with_no_layer": -0.454}, "r2SCAN": {"vacuum_step_hafnia_less_silica_eV": -1.979, "slab_gap_eV": 3.216, "highest_filled_state_shares": {"O": 0.63, "Si": 0.0, "Hf": 0.04, "Tl": 0.3, "Lu": 0.04}, "lowest_empty_state_shares": {"O": 0.44, "Si": 0.0, "Hf": 0.56, "Tl": 0.0, "Lu": 0.0}, "threshold_shift_V": 0.304, "largest_force_left_eV_per_angstrom": 0.097, "dopants": {"Lu": {"effective_coordination_number": 5.3, "oxygen_bond_angstrom": 2.197, "share_of_its_oxygens_on_Si": 0.33, "share_of_its_oxygens_on_Hf": 0.72}, "Tl": {"effective_coordination_number": 3.29, "oxygen_bond_angstrom": 2.604, "share_of_its_oxygens_on_Si": 0.6, "share_of_its_oxygens_on_Hf": 0.53}}, "Si_O_Si_bridges": 42, "oxygens_on_one_Si": 12, "O_O_bonds": 0}, "structure_from_the_learned_potentials": {"cell_angstrom": [10.5, 10.5, 29.0], "elements": "O O O Si O O O Si Si Si O O O O Si O O O O O O O O O O Si Si O O O Si Si O Si O O Si O O O Si Si Si O Si O O Si O O O O O O O O Si O Si O O Si Si O Si O Si Si O Si O O O Hf O O Hf O O Hf O O O Hf O O Hf Hf Hf O O Hf Hf O O O Hf Hf O O O O O O O Hf O Hf Hf Hf O O O O O O O Hf O O Hf O O Hf O Hf O O O Hf Hf O Hf O O O O O O O O Hf Hf O O O O O O Tl Lu O Tl Lu Lu Lu Tl Tl O O", "tags": "1001110110101101100000101001101011100010000010100111001000101100001101112212211111121222211122112122221221111212122211112211211111112121122221211111111111111111", "positions_angstrom": [[6.435, 8.633, 12.905], [8.244, 7.063, 5.156], [1.873, 1.411, 6.975], [3.06, 2.67, 14.352], [0.91, 5.497, 11.766], [2.618, 6.292, 10.031], [1.326, 9.439, 7.244], [6.233, 5.268, 10.856], [9.922, 2.598, 9.663], [7.905, 9.722, 8.451], [8.058, 0.068, 12.629], [9.821, 8.393, 6.434], [5.605, 6.772, 11.161], [2.012, 2.612, 13.066], [4.308, 3.884, 6.364], [2.493, 0.548, 11.661], [5.039, 1.294, 16.867], [9.495, 9.501, 8.781], [7.973, 9.884, 5.24], [5.726, 4.216, 5.641], [7.394, 2.097, 5.508], [3.8, 10.243, 7.469], [0.033, 0.927, 12.552], [7.485, 3.846, 7.557], [7.351, 5.552, 9.623], [7.238, 3.66, 5.944], [0.405, 1.994, 6.724], [0.754, 2.42, 10.604], [4.259, 9.46, 15.865], [1.698, 5.361, 7.711], [5.129, 8.04, 12.109], [2.68, 9.256, 8.092], [2.762, 3.799, 10.219], [2.718, 9.516, 11.172], [8.862, 1.68, 10.55], [7.784, 0.582, 7.57], [1.443, 4.853, 6.18], [3.001, 4.612, 5.67], [3.679, 1.165, 14.594], [8.394, 4.509, 5.166], [8.338, 4.94, 8.415], [3.43, 1.327, 7.365], [1.965, 6.646, 8.65], [0.536, 7.417, 8.707], [7.325, 9.669, 13.807], [4.382, 4.26, 7.968], [9.408, 4.132, 9.413], [0.031, 8.687, 7.837], [7.431, 8.528, 7.413], [2.329, 9.626, 9.609], [6.843, 5.288, 18.077], [6.25, 0.29, 14.553], [0.649, 3.451, 6.088], [0.347, 5.81, 5.377], [7.022, 9.716, 9.749], [4.195, 2.248, 6.277], [9.213, 5.822, 5.692], [9.158, 5.789, 7.319], [4.822, 0.413, 15.5], [9.852, 1.128, 5.844], [4.343, 9.202, 11.254], [1.36, 1.657, 11.927], [8.248, 0.815, 6.017], [3.086, 7.684, 8.031], [8.273, 8.459, 5.997], [10.147, 2.132, 8.12], [2.314, 5.099, 11.095], [4.077, 3.474, 9.344], [3.798, 1.894, 8.837], [8.993, 1.331, 12.176], [1.828, 8.434, 11.931], [5.318, 4.008, 10.266], [9.144, 1.032, 21.568], [5.221, 9.869, 22.269], [5.756, 6.257, 15.587], [3.947, 2.726, 23.467], [5.42, 6.189, 21.956], [8.352, 9.736, 20.295], [9.542, 7.83, 21.159], [10.261, 7.685, 18.954], [2.658, 1.89, 19.156], [1.579, 7.042, 19.995], [10.379, 6.864, 13.688], [2.84, 7.752, 23.213], [4.317, 4.31, 17.48], [1.052, 4.402, 21.774], [5.314, 2.656, 21.926], [7.774, 0.989, 23.105], [0.383, 6.398, 21.756], [9.705, 5.785, 19.662], [5.124, 2.636, 19.69], [8.232, 1.21, 19.598], [2.6, 4.405, 23.076], [3.401, 9.706, 23.662], [8.904, 3.778, 21.282], [4.415, 5.944, 19.639], [10.482, 2.6, 22.033], [1.318, 0.562, 18.548], [6.02, 8.137, 22.758], [6.869, 5.977, 23.454], [3.806, 4.309, 21.431], [6.335, 4.375, 21.549], [1.825, 4.476, 18.453], [8.734, 9.51, 23.067], [1.146, 8.347, 22.304], [10.092, 7.742, 15.393], [0.481, 8.432, 17.245], [1.882, 6.877, 13.242], [3.462, 3.95, 19.339], [7.995, 7.611, 22.628], [6.873, 0.266, 18.468], [9.143, 2.659, 23.586], [1.601, 0.295, 16.65], [1.469, 2.735, 23.639], [1.571, 6.16, 23.517], [1.124, 0.743, 22.098], [2.943, 9.584, 18.602], [2.445, 8.922, 16.49], [8.434, 8.964, 14.759], [4.43, 3.473, 14.023], [10.232, 9.839, 21.505], [3.874, 7.779, 21.555], [0.494, 9.546, 19.702], [1.974, 5.14, 16.574], [6.158, 0.046, 23.844], [5.157, 6.226, 17.412], [5.27, 9.444, 20.256], [10.021, 1.414, 18.856], [7.128, 6.8, 20.8], [3.44, 7.747, 19.489], [7.925, 5.0, 19.742], [3.039, 7.003, 17.423], [7.906, 4.303, 22.952], [5.35, 8.012, 18.241], [6.437, 0.928, 21.54], [8.432, 7.857, 18.173], [1.465, 8.382, 14.845], [6.668, 2.742, 23.435], [9.299, 6.035, 22.964], [3.824, 0.93, 21.591], [4.025, 6.017, 23.475], [6.991, 8.825, 19.13], [2.7, 1.125, 23.237], [7.732, 3.069, 18.99], [6.524, 4.739, 12.396], [3.267, 5.373, 12.333], [8.512, 2.578, 13.032], [6.987, 3.369, 15.518], [0.239, 6.002, 16.353], [10.37, 1.926, 15.414], [4.559, 0.636, 19.023], [2.776, 5.918, 14.865], [5.946, 0.812, 10.824], [4.702, 5.607, 13.884], [6.174, 3.106, 17.433], [6.521, 2.835, 13.585], [8.06, 5.468, 15.401], [9.493, 7.181, 11.292], [4.088, 7.583, 13.241], [2.162, 3.305, 15.564]]}, "structure_after_r2SCAN": {"cell_angstrom": [10.5, 10.5, 29.0], "elements": "O O O Si O O O Si Si Si O O O O Si O O O O O O O O O O Si Si O O O Si Si O Si O O Si O O O Si Si Si O Si O O Si O O O O O O O O Si O Si O O Si Si O Si O Si Si O Si O O O Hf O O Hf O O Hf O O O Hf O O Hf Hf Hf O O Hf Hf O O O Hf Hf O O O O O O O Hf O Hf Hf Hf O O O O O O O Hf O O Hf O O Hf O Hf O O O Hf Hf O Hf O O O O O O O O Hf Hf O O O O O O Tl Lu O Tl Lu Lu Lu Tl Tl O O", "tags": "1001110110101101100000101001101011100010000010100111001000101100001101112212211111121222211122112122221221111212122211112211211111112121122221211111111111111111", "positions_angstrom": [[6.484, 8.635, 12.798], [8.244, 7.063, 5.156], [1.873, 1.411, 6.975], [3.186, 2.706, 14.227], [0.885, 5.471, 11.725], [2.629, 6.282, 10.019], [1.326, 9.439, 7.244], [6.259, 5.25, 10.808], [9.944, 2.611, 9.644], [7.905, 9.722, 8.451], [8.184, -0.008, 12.473], [9.821, 8.393, 6.434], [5.596, 6.728, 11.173], [2.099, 2.631, 12.98], [4.308, 3.884, 6.364], [2.558, 0.546, 11.632], [5.19, 1.118, 16.698], [9.495, 9.501, 8.781], [7.973, 9.884, 5.24], [5.726, 4.216, 5.641], [7.394, 2.097, 5.508], [3.8, 10.243, 7.469], [0.114, 0.918, 12.496], [7.485, 3.846, 7.557], [7.348, 5.577, 9.587], [7.238, 3.66, 5.944], [0.405, 1.994, 6.724], [0.786, 2.437, 10.57], [4.5, 9.361, 15.478], [1.698, 5.361, 7.711], [5.149, 8.072, 12.035], [2.68, 9.256, 8.092], [2.779, 3.792, 10.209], [2.727, 9.51, 11.135], [8.905, 1.654, 10.488], [7.784, 0.582, 7.57], [1.443, 4.853, 6.18], [3.001, 4.612, 5.67], [3.903, 1.224, 14.38], [8.394, 4.509, 5.166], [8.338, 4.94, 8.415], [3.43, 1.327, 7.365], [1.965, 6.646, 8.65], [0.536, 7.417, 8.707], [7.427, 9.656, 13.658], [4.382, 4.26, 7.968], [9.405, 4.14, 9.416], [0.031, 8.687, 7.837], [7.431, 8.528, 7.413], [2.3, 9.65, 9.591], [7.154, 5.053, 17.81], [6.404, 0.329, 14.351], [0.649, 3.451, 6.088], [0.347, 5.81, 5.377], [7.0, 9.705, 9.734], [4.195, 2.248, 6.277], [9.213, 5.822, 5.692], [9.158, 5.789, 7.319], [4.97, 0.372, 15.273], [9.852, 1.128, 5.844], [4.36, 9.201, 11.155], [1.426, 1.662, 11.866], [8.248, 0.815, 6.017], [3.086, 7.684, 8.031], [8.273, 8.459, 5.997], [10.147, 2.132, 8.12], [2.301, 5.088, 11.066], [4.088, 3.466, 9.336], [3.798, 1.894, 8.837], [9.074, 1.3, 12.096], [1.835, 8.414, 11.87], [5.339, 3.993, 10.247], [9.475, 0.791, 21.254], [5.552, 9.628, 21.955], [6.044, 6.11, 15.341], [4.278, 2.485, 23.153], [5.751, 5.948, 21.642], [8.621, 9.479, 19.958], [9.872, 7.594, 20.845], [10.65, 7.42, 18.567], [2.866, 1.658, 18.905], [1.896, 6.854, 19.681], [10.446, 6.712, 13.871], [3.171, 7.51, 22.899], [4.569, 4.092, 17.252], [1.383, 4.161, 21.46], [5.645, 2.415, 21.612], [8.105, 0.748, 22.791], [0.714, 6.157, 21.442], [9.985, 5.571, 19.342], [5.399, 2.402, 19.414], [8.566, 0.955, 19.26], [2.931, 4.164, 22.762], [3.732, 9.465, 23.348], [9.252, 3.554, 20.985], [4.749, 5.735, 19.37], [10.813, 2.359, 21.719], [1.59, 0.28, 18.164], [6.35, 7.896, 22.444], [7.2, 5.736, 23.14], [4.137, 4.068, 21.117], [6.665, 4.134, 21.235], [2.066, 4.319, 18.294], [9.065, 9.269, 22.753], [1.477, 8.106, 21.99], [10.166, 7.868, 15.426], [0.777, 8.697, 17.054], [1.892, 6.869, 13.198], [3.714, 3.687, 19.074], [8.326, 7.37, 22.314], [7.183, 0.089, 18.098], [9.474, 2.418, 23.272], [2.119, 0.209, 16.298], [1.8, 2.494, 23.325], [1.901, 5.919, 23.203], [1.455, 0.502, 21.784], [3.263, 9.361, 18.283], [2.748, 8.754, 16.16], [8.518, 8.963, 14.638], [4.516, 3.562, 13.909], [10.562, 9.598, 21.191], [4.205, 7.538, 21.241], [0.822, 9.333, 19.436], [2.158, 5.134, 16.497], [6.489, -0.195, 23.53], [5.47, 5.965, 17.163], [5.604, 9.204, 19.921], [10.278, 1.134, 18.377], [7.472, 6.527, 20.5], [3.796, 7.552, 19.201], [8.238, 4.768, 19.47], [3.341, 6.819, 17.213], [8.237, 4.061, 22.638], [5.68, 7.78, 17.914], [6.768, 0.687, 21.226], [8.831, 7.797, 17.638], [1.504, 8.439, 14.646], [6.999, 2.5, 23.121], [9.63, 5.794, 22.65], [4.155, 0.689, 21.277], [4.356, 5.776, 23.161], [7.332, 8.659, 18.677], [3.03, 0.884, 22.923], [8.023, 2.817, 18.774], [6.616, 4.712, 12.317], [3.247, 5.375, 12.302], [8.575, 2.53, 12.958], [7.144, 3.172, 15.377], [0.49, 6.244, 16.693], [10.573, 1.765, 15.293], [4.785, 0.41, 18.798], [2.879, 5.996, 14.797], [5.983, 0.81, 10.78], [4.858, 5.655, 13.675], [6.424, 2.849, 17.276], [6.564, 2.752, 13.479], [8.377, 5.204, 15.301], [9.451, 7.062, 11.404], [4.112, 7.629, 13.17], [2.288, 3.311, 15.448]]}, "run_times": ["melt and quench of 2 cells with the learned potential PET-MAD, 64 runs (160 atoms): 1,968 to 5,215 s each on 4 vCPUs (AMD EPYC, Intel Xeon).", "r²SCAN relaxation, 125 runs (160 atoms): 128 to 1,288 s each on 16 vCPUs (AMD EPYC, Intel Xeon).", "HSE06 single point, 4 runs (160 atoms): 514 to 918 s each on 16 vCPUs (AMD EPYC, Intel Xeon)."]}